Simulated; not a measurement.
{"formula": "MgAgSb", "space_group": "I-4c2", "property": "point defect", "of": {"defect": "Al on Mg's site"}, "method": {"name": "r²SCAN supercell at one k-point, searched from several starting structures in PBEsol, corrected for its size, and set against HSE06's band edges", "program": "VASP 6.6.1, with our DFT code for the band edges and the permittivity, and pydefect 0.10.1 for the correction"}, "notes": ["Charges from +1 to −1 were calculated, in a supercell of 96 atoms whose images lie 13.0 Å apart. There, at one mean-value k-point, away from Γ, VASP relaxed ten defect structures with PBEsol, and then, with r²SCAN, the best at each charge that the defect held. A relaxation stops, often at its first step in the second functional, once it is predicted to gain under 4 meV more in the first or 8 meV in the second, and that gain is counted. One that runs out of steps may have up to 50 meV left. The size correction (after Kumagai and Oba) uses a static permittivity of 31 to 32 by axis.", "Only the nearest neighbours are listed, so longer bonds may be left out."], "caution": "Some of these results are doubtful; see the notes after them.", "values": {"host_band_gap_eV": 0.3, "stable_charges": [1, 0], "further_charges_may_be_stable": true, "transition_levels": [{"charges": "+1/0", "above_valence_band_eV": 0.29, "below_conduction_band_eV": 0.0, "kind": "shallow donor"}], "formation_energy_with_fermi_level_at_valence_band_top_eV": {"+1": 0.81, "0": 1.1}, "formation_energy_with_fermi_level_in_mid_gap_eV": 0.96, "growth_for_these_energies": {"favours_the_defect": "most", "chemical_potentials_from_elements_at_0_K_eV": {"Al": -0.54, "Mg": -0.86}, "in_equilibrium_with": ["the phases into which the crystal would decompose, in its place", "elemental Sb", "solid Mg₃Sb₂ from the Materials Project", "solid AlSb from the Materials Project"]}}, "structure": {"cell": {"a": 9.221, "c": 12.653}, "sites": [["Mg", "16i", 0.0276, 0.2809, 0.1133], ["Ag", "4a", 0, 0, 0.25], ["Ag", "4b", 0, 0, 0], ["Ag", "8e", 0.2801, 0.2801, 0.25], ["Sb", "16i", 0.0267, 0.2661, 0.3832]], "relaxed_in": "r²SCAN", "starting_structure": "a measured one from the Crystallography Open Database"}, "ground_state": {"method": "r²SCAN", "program": "our DFT code", "energy_above_hull_meV_per_atom": 23, "magnetic_order": "none"}, "notes_on_the_results": {"notes": ["Aligned by the mean electrostatic potential, HSE06's valence-band top lies 0.17 eV below r²SCAN's, and its conduction-band bottom 0.10 eV below r²SCAN's, whose gap is 0.22 eV with the supercell's settings. These values leave out spin–orbit coupling, which hardly changes the ground state's gap. Unless it is said below, a deep level stays put while those edges move, so its depth changes by that edge's shift.", "The level (+1/0) is shallow: no deeper state of its electron was found by a search that began in PBEsol, and a hydrogen-like model with a calculated band mass of 0.27 free-electron masses binds it by under 0.01 eV.", "At a charge of +1, it has 4 Ag at 2.80 to 2.99 Å and 5 Sb at 2.86 to 3.50 Å, where Mg had 4 Ag at 2.90 to 3.12 Å and 5 Sb at 2.96 to 3.42 Å.", "These energies put the crystal 23 meV per atom above its competing phases of other formulas, which is within the functional's error, so it is taken as level with them, which narrows the chemical potentials' range or fixes them.", "At a charge of −1 the extra electrons spread widely from each of the search's usual starting structures that settled in PBEsol, whose conduction band lies too low. So four distorted starting structures were relaxed again at a k-point where that band lies 0.37 eV higher. None gave a settled structure with those electrons localised in the gap. A DX centre isn't ruled out.", "Another form of this crystal is 3 meV per atom lower, so this one may be unstable to a distortion that this supercell can't hold.", "The remaining notes are on the crystal's structure and ground state.", "In r²SCAN, a gap as narrow as this crystal's is often half the real one, or less."], "on_the_method": {"known_error": "Twenty donors' levels were 0.15 eV from measured ones on average, but the seven deeper than 0.1 eV were 0.4 off and the worst 1.4; formation energies were 0.5 eV off for Schottky and Frenkel pairs, nearly all in halides, and a like calculation of neutral oxygen vacancies was 0.8 eV off."}}, "run_times": {"this_property": ["Our DFT code, r²SCAN single point (24 atoms, 16 k-points): 24 s on 4 vCPUs (Intel Xeon).", "Our DFT code, HSE06 single point with band energies, 3 runs (24 atoms, 3×3×3 k-mesh): from 3.2 min (bands at 4 k-points) to 5.4 min (bands at 10 k-points) on 32 vCPUs (Intel Xeon), summing to 14 min.", "Our DFT code, r²SCAN single point with band energies (24 atoms, 75 k-points, bands at 4 k-points): 71 s on 4 vCPUs (Intel Xeon).", "Our DFT code, r²SCAN DFPT Γ-point phonons, permittivity and Born charges with their ground state (24 atoms, 75 k-points, 8×8×8 k-mesh for the density and further k-points of its own for the field's response): 21 min on 16 vCPUs (Intel Xeon).", "pydefect, finite-size charge corrections, 9 runs: 1 to 2 s each on 4 vCPUs (AMD EPYC), summing to 17 s.", "Its runs, timed or not, include those on the perfect crystal, and any on an element, but not those behind its hull of competing phases."]}}